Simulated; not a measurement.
{"formula": "LiCeSnCl6", "space_group": "P-31c", "property": "magnetic ground state among collinear orders", "method": {"name": "r²SCAN+U (U = 1 eV on Ce)", "program": "dft", "known_error": "On oxides and halides of Ce and uranium we have tested it on only two measured magnets, which are too few to give its error."}, "notes": ["The moments are spins alone, and a site's is that within a sphere whose radius is about 0.4 of its atom's shortest bond.", "The values with spin–orbit coupling rest on a further run, with no atom moved and the spins started along c. All the others leave it out. A small change in Ce's spin doesn't show that the coupling matters little.", "The electrons with a U may settle in several states, and this is the lowest that a search found in this cell. The moment on Ce is the spin alone, without the orbital moment, which opposes the spin and is usually larger.", "In our tests on UO₂, CeO₂ and CeF₃, the gap in r²SCAN+U was about 1 to 3 eV too narrow (against the measured gaps in Chen and Kaltsoyannis, J. Phys. Chem. C 126, 11426, 2022; Lukens et al., Chemical Science, 2023; and Itoh et al., Journal of Luminescence, 2009)."], "caution": "Some of these results are doubtful; see the notes after them.", "structure": {"cell": {"a": 6.817, "c": 12.401}, "sites": [["Li", "2c", "1/3", "2/3", 0.25], ["Ce", "2d", "2/3", "1/3", 0.25], ["Sn", "2b", 0, 0, 0], ["Cl", "12i", 0.0196, 0.3566, 0.1292]], "relaxed_in": "r²SCAN+U (U = 1 eV on Ce)", "starting_structure": "a calculated one from the Alexandria database"}, "values": {"magnetic_order": "ferromagnetic", "kind_of_order_is_decided_in_this_method": false, "net_moment_μB_per_formula_unit": 1.0, "magnetisation_T": 0.047, "site_moments_μB": {"Ce": 0.99}, "with_spin_orbit": {"sizes_of_spin_moments_μB": {"Ce": 0.98}, "net_spin_moment_μB_per_formula_unit": 0.99}, "without_it_on_the_same_k_points": {"sizes_of_spin_moments_μB": {"Ce": 0.99}, "net_spin_moment_μB_per_formula_unit": 1.0}}, "ground_state": {"method": "r²SCAN+U", "program": "dft", "energy_above_hull_meV_per_atom": 58}, "notes_on_the_results": {"notes": ["The lowest orders that were compared lie within 1 meV per magnetic atom of each other, so in this method the crystal would order only below about 10 K, if at all, unless other pairs of spins couple more strongly.", "The magnetic order is undecided, since the lowest states are too close to rank with confidence. One of them has opposed spins and no net moment, and the values are for another.", "This is the lowest state found from seven collinear starts. With the full k-points, and relaxed only where that promised a gain, the best other state, in which the share of Ce–Ce pairs that are opposed is none at 6.82 Å and all at 7.34 Å, lies within 0.1 meV per Ce of it."]}}